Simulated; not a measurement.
{"formula": "WMo3Te4Se4", "space_group": "P3m1", "property": "refractive index and optical absorption", "method": {"name": "r²SCAN with spin–orbit coupling, by independent particles, with the shift that would give HSE06's gap without the coupling, and without excitons, local fields or phonons", "program": "dft", "known_error": "In our tests it missed 15 measured gaps of compounds of Tl, Pb or Bi by 0.4 eV on average, mostly too low, and eight refractive indices were 4% too high."}, "notes": ["Each transition is smeared by 0.1 eV, which limits how well an onset is placed.", "The remaining notes are on the crystal's structure and ground state.", "The ground state's two gaps alone don't show whether spin–orbit coupling has inverted the bands.", "With spin–orbit coupling a gap in r²SCAN+rVV10 is usually too narrow, unless the bands are inverted, so it needn't be nearer the real one than the gap without."], "caution": "Some of these results are doubtful; see the notes after them.", "structure": {"cell": {"a": 3.419, "c": 27.312}, "sites": [["W", "1a", 0, 0, 0], ["Mo", "1a", 0, 0, 0.4857], ["Mo", "1b", "1/3", "2/3", 0.2498], ["Mo", "1b", "1/3", "2/3", 0.7355], ["Te", "1a", 0, 0, 0.6681], ["Te", "1a", 0, 0, 0.8029], ["Te", "1b", "1/3", "2/3", 0.0677], ["Te", "1b", "1/3", "2/3", 0.9323], ["Se", "1a", 0, 0, 0.1904], ["Se", "1a", 0, 0, 0.3091], ["Se", "1b", "1/3", "2/3", 0.4264], ["Se", "1b", "1/3", "2/3", 0.5451]], "relaxed_in": "r²SCAN+rVV10", "starting_structure": "a calculated one from the Alexandria database"}, "values": {"refractive_index_at_long_wavelengths": 3.83, "electronic_permittivity": 14.7, "refractive_index_at_589_nm": 4.47, "refractive_index_at_589_nm_by_polarisation": {"across c": 4.81, "along c": 3.73}, "birefringence_at_long_wavelengths": 0.816, "birefringence_at_589_nm": 1.087, "abbe_number": null, "onset_of_direct_absorption_at_1_per_μm_eV": 1.3, "onset_above_band_gap_eV": 0.89, "onset_of_direct_absorption_at_10_per_μm_eV": 1.65, "direct_absorption_at_589_nm_per_μm": 24, "efficiency_of_an_ideal_solar_cell_0.5_μm_thick_by_direct_absorption_percent": 5.3}, "ground_state": {"method": "r²SCAN+rVV10", "program": "dft", "energy_above_hull_meV_per_atom": 52, "magnetic_order": "none"}, "notes_on_the_results": {"notes": ["Every transition is moved up by 0.25 eV, which without the coupling would make the least direct gap 0.63 eV, as in HSE06. The coupling narrows r²SCAN's least direct gap by 0.22 eV, to 0.16 eV, which the shift makes 0.41 eV. It narrows r²SCAN's band gap by 0.22 eV, and the same change turns the 0.63 eV in HSE06 into 0.41 eV.", "Direct absorption that is under 1 per μm, but can still matter in a thick piece, begins at the least direct gap of 0.41 eV.", "Some polarisation reaches 1 per μm at 1.28 eV, and at 1.43 eV all of them do, a spread of 0.15 eV. By axis, it is first reached at 1.28 eV across c and 1.43 eV along c.", "Up to 7 eV, the mean ε₂, smoothed, has peaks of 17 at 2.6 eV and 16 at 4.9 eV.", "Light of 589 nm lies above the direct gap, so the index there is the real part of a complex one, which we haven't tested and which can change fast with the wavelength. The mean index rises by 0.0089 from 656 to 486 nm, for an Abbe number of 389.1, which doesn't count, since the crystal absorbs at or near those wavelengths.", "Sunlight (AM1.5G) offers 66.9 mA/cm² above the band gap of 0.41 eV, of which a film 500 nm thick on a mirror, with no reflection at its front, absorbs 38.3. With only the radiative loss of a perfect absorber with that gap, a film's efficiency would be 5.3%. That is as uncertain as the absorption near the edge.", "Without the coupling, by the same functional and shift, absorption would reach 1 per μm at 1.41 eV, which is 0.78 eV above its band gap of 0.63 eV; the spread between polarisations would be 0.25 eV; at 589 nm the absorption would be 22 per μm and the index 4.52; a film's efficiency would be 10.9%.", "Local fields would lower the index and the absorption most for light polarised perpendicular to its layers. In our tests on four layered semiconductors, that index less the one within the layers was 0.2 to 0.6 too high, so a large birefringence may be half the real one, and a small one many times too small or of the wrong sign. The shift exceeds the unshifted direct gap with the coupling, so the strength of the absorption near the edge is uncertain. The coupling could be strong enough here to have inverted the bands, which this crystal's symmetry wouldn't show. If it has, this isn't an ordinary insulator's spectrum.", "The onsets share the error of HSE06's gap. In our tests on 27 semiconductors to which it gave under 1 eV, HSE06 missed the measured gap by 0.2 eV on average.", "The remaining notes are on the crystal's structure and ground state.", "In r²SCAN+rVV10, a gap as narrow as this crystal's is often half the real one, or less."]}, "run_times": {"this_property": ["r²SCAN single point, 2 runs (12 atoms): 16 s (49 k-points) and 42 s (144 k-points) on 4 vCPUs (AMD EPYC).", "r²SCAN single point with band energies (12 atoms, 144 k-points, bands at 65 k-points): 18 s on 16 vCPUs (AMD EPYC).", "r²SCAN single point with band energies (12 atoms, 144 k-points, bands at 12 k-points): 37 s on 4 vCPUs (Intel Xeon).", "HSE06 single point with band energies (12 atoms, 64 k-points, bands at 2 k-points): 59 s on 16 vCPUs (AMD EPYC).", "HSE06 single point (12 atoms, 64 k-points): 81 s on 16 vCPUs (Intel Xeon).", "r²SCAN+SOC single point with band energies (12 atoms, 64 k-points, with a search for the band edges): 3.0 min on 16 vCPUs (Intel Xeon).", "r²SCAN+SOC ground state and band symmetries (12 atoms, 128 k-points): 2.7 min on 16 vCPUs (Intel Xeon).", "r²SCAN+SOC single point with independent-particle optics (12 atoms, 144 k-points, 1,152-point k-mesh for the optics, 144 empty bands): 19 min on 16 vCPUs (AMD EPYC).", "r²SCAN single point with independent-particle optics (12 atoms, 144 k-points, 1,152-point k-mesh for the optics, 72 empty bands): 3.2 min on 16 vCPUs (Intel Xeon).", "r²SCAN single point with independent-particle optics (12 atoms, 144 k-points, 72 empty bands): 11 min on 4 vCPUs (AMD EPYC).", "Together these used 9.0 vCPU-hours."]}}